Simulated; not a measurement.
{"formula": "CoNbTe2", "space_group": "P3m1", "property": "relaxed structure and formation energy", "method": {"name": "r²SCAN+rVV10", "program": "dft", "known_error": "On layered crystals in our tests, it missed measured formation enthalpies by 0.08 eV per atom and volumes by 1.9% on average. Its competing phases and elements may have used any of our builds. Put on one zero, their energies agreed within 0.13 meV per atom in nine of ten, but about one magnetic run in fifty ended in another state."}, "notes": ["A learned potential took the relaxation's first steps, and DFT finished it. No distortion of lower symmetry was looked for, except any that an order of spins or orbitals brings, so the crystal may be unstable against one.", "The values with spin–orbit coupling rest on a further run, with no atom moved. All the others leave it out.", "The hull is built from a list of measured and predicted phases of these elements, in the same method. Most of those were relaxed by a learned potential and then loosely by DFT, which in a few left the potential's cell as it was.", "In our tests the cohesive energies of 22 transition metals missed by 0.4 eV per atom on average, and a compound carries its elements' errors in proportion.", "A label such as Te1 counts that element's sites, in the structure's order.", "The formation energy is relative to ferromagnetic fcc Co (lower in r²SCAN+rVV10 than its usual form), bcc Nb and trigonal Te.", "Without spin–orbit coupling, a narrow gap in r²SCAN+rVV10 of a compound of Sb, Te, Hg or Tl can be too wide as well as too narrow."], "caution": "Some of these results are doubtful; see the notes after them.", "values": {"formation_energy_eV_per_atom": -0.451, "energy_above_hull_meV_per_atom": 0, "cohesive_energy_eV_per_atom": 4.64, "band_gap_eV": 0.55, "gap_is_direct": false, "least_direct_gap_eV": 0.85, "density_g_per_cm3": 7.13, "volume_Å3_per_atom": 23.7, "magnetic_order": "none", "formation_energy_with_spin_orbit_eV_per_atom": -0.444, "band_gap_with_spin_orbit_eV": 0.49, "least_direct_gap_with_spin_orbit_eV": 0.78, "dimensions_of_bonding": 2, "is_polar": true, "nearest_neighbours_Å": {"Co–Nb": 2.45, "Co–Te": 2.51}, "neighbours": {"Co": "3 Nb at 2.45 Å and 4 Te (1 at 2.51 and 3 at 2.58 Å) [CoTe₄ tetrahedron, angles 101 to 117°]", "Nb": "3 Co at 2.45 Å and 6 Te (3 at 2.84 and 3 at 3.05 Å)", "Te1": "1 Co at 2.51 Å and 3 Nb at 2.84 Å", "Te2": "3 Co at 2.58 Å and 3 Nb at 3.05 Å"}, "shortest_distances_of_other_pairs_Å": {"Co–Co": 3.99, "Nb–Nb": 3.99}, "lowest_mixture_of_other_formulas": [{"formula": "NbTe2", "space_group": "C2/m", "share_of_atoms": 0.75, "formation_energy_eV_per_atom": -0.547, "structure_is_from": "the Materials Project"}, {"formula": "Co", "share_of_atoms": 0.25}], "energy_above_that_mixture_meV_per_atom": -41}, "measured": ["Measured on NbCoTe2 (Cmce): volume 22.05 Å³/atom (diffraction)."], "structure": {"cell": {"a": 3.987, "c": 6.887}, "sites": [["Co", "1a", 0, 0, 0], ["Nb", "1b", "1/3", "2/3", 0.1216], ["Te", "1a", 0, 0, 0.3644], ["Te", "1c", "2/3", "1/3", 0.8307]], "relaxed_in": "r²SCAN+rVV10", "before_relaxation": {"source": "a guess, made by putting other elements into another crystal's structure, and relaxing or resizing it with learned potentials", "space_group": "P3m1", "cell": {"a": 4.031, "c": 6.968}, "sites": [["Co", "1a", 0, 0, 0], ["Nb", "1b", "1/3", "2/3", 0.1261], ["Te", "1a", 0, 0, 0.3663], ["Te", "1c", "2/3", "1/3", 0.8425]]}}, "notes_on_the_results": {"notes": ["With a gap as narrow as this crystal's, r²SCAN+rVV10 can put the wrong valley lowest, as it does in Ge.", "Through its 4 Te, Co shares faces with 3 Nb, and corners with 6 Co (Co–Te–Co 101°) and 3 Nb. Through its 6 Te, Nb shares faces with 3 Co, edges with 6 Nb, and corners with 3 Co.", "The strongest bonds, judged by their lengths, form layers, and the shortest contact between those is Te–Te at 3.95 Å.", "Another structure of this formula, a measured one (COD 4345767) in space group P2_1/c, lies 77 meV per atom above the crystal.", "The relaxed crystal is itself among the listed phases, one built by analogy with a form of CoTaTe₂.", "No lower state came from starting with parallel or opposed spins.", "The band gap is indirect, from a point near k = (0.04, 0.04, 0) to a point near k = (0, 0.24, 0.39). The least direct gap lies at a point near k = (0, 0.13, 0.25). Here k is in the reciprocal axes of the conventional cell."]}, "run_times": {"relaxation_and_ground_state": ["The learned potential PET-OMat, first guess at the structure, which DFT may not use (4 atoms): 14 s on 4 vCPUs (AMD EPYC).", "r²SCAN+rVV10 single point, 6 runs: from 7 s (4 atoms, 243 k-points, light settings) to 38 s (8 atoms, 225 k-points, spin-polarised, light settings) on 4 vCPUs (Intel Xeon), summing to 87 s.", "r²SCAN+rVV10 single point, 2 runs (8 atoms, 288 k-points, spin-polarised, light settings): 18 to 21 s each on 16 vCPUs (AMD EPYC).", "r²SCAN+rVV10 relaxation, 2 runs (4 atoms): 14 s (450 k-points, 2 steps) and 18 s (243 k-points, 7 steps) on 4 vCPUs (Intel Xeon).", "r²SCAN+rVV10 relaxation, 2 runs (8 atoms, 98 k-points, spin-polarised): 9 s (8 steps) and 14 s (9 steps) on 16 vCPUs (AMD EPYC).", "r²SCAN+rVV10 single point, 2 runs (4 atoms, spin-polarised, light settings): 62 s (450 k-points) and 70 s (576 k-points) on 4 vCPUs (Intel Xeon).", "r²SCAN+rVV10 single point with band energies, 2 runs (4 atoms, 288 k-points): 14 s (bands at 60 k-points) and 20 s (bands at 163 k-points) on 4 vCPUs (Intel Xeon).", "r²SCAN+rVV10+SOC single point with band energies (4 atoms, 196 k-points, bands at 12 k-points): 19 s on 4 vCPUs (Intel Xeon).", "Together these used 38 vCPU-minutes."]}}